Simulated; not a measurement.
{"property": "adsorption energy", "adsorbate": "MeOH", "adsorbate_name": "methanol", "adsorbate_formula": "CH4O", "surface": "θ-TaN(0001), with a full layer of NH in the places of the next N", "series": ["Adsorption of water and the alcohols, ROH, on θ-TaN(0001), with a full layer of NH in the places of the next N, changing the group R", "Adsorption of MeOH on NHx-ended nitrides, changing the nitride"], "definition": "The energy of the slab with one adsorbate, less those of the relaxed clean slab and the free adsorbate, so that a negative one means binding. It has no zero-point, thermal or spin–orbit term.", "method": "Plane-wave PAW DFT, with a dipole correction and Gaussian smearing of 0.2 eV, extrapolated to none. r²SCAN+rVV10 relaxed the slabs at a cutoff of 570 eV with a shifted 2×2 mesh, and their energies are single points with a shifted 3×3 mesh. rev-vdW-DF2 and vdW-DF2 each relaxed the lowest structure and its references again, with no search of its own (so a looser form may be lower in it) and with the slab scaled to its own lattice, at 510 eV (570 for vdW-DF2). The free adsorbate is in a box, at Γ with 0.01 eV of smearing. The DFT code's cutoffs are the middle of a smooth edge, and its single points have its search for lower electronic states. The slab's runs have no spin.", "slab": "The slab was cut from the bulk crystal, with 7 atomic layers, and Ta outermost on both sides. The lowest 3 are held at the bulk's places. Its cell has 48 Ta, 48 N and 12 H, and one adsorbate on one side, which is 1.12 per nm².", "search": "The learned potential PET-MAD with D3 and another learned potential proposed poses from 208 starts and 48 further moves. DFT took a few steps in 10 trials, and went on to relax 4. The search was for the whole molecule, and didn't look for its reactions, whose products may lie much lower. Starts were put in contact, so a barrier may lie between the gas and a structure here.", "known_errors": "This sort of face wasn't checked against measurements. On others r²SCAN+rVV10 mostly bound small adsorbates too strongly, with mean errors of 23% for atoms, radicals and CO on bare metals, 31% for other molecules there and 41% on bare conducting compounds. Against the RPA on its own structures, on Cu, Ru, Mo and TiN, r²SCAN+rVV10 bound molecules more strongly by 0.42 eV on average (44%, in 38 cases), and atoms and radicals by 0.45 eV (12%, in 17). rev-vdW-DF2 did so by 21% and 13%. In 70 random cases, two searches that were at least as thorough as this one differed by over 0.05 eV in five (by up to 1.2 eV, or about 50%), and in a sixth only one of them found a minimum with the molecule whole. So a lower structure is missed in a few per cent or more. In 25 cases, 1.3 to 2 times the area moved the energy by 0.02 eV on average (1%), and 0.19 at most. On ten metallic faces two more held layers moved CO's and O's energies by 0.06 eV on average (2%), and by 0.13 at most.", "notes": ["θ-TaN has the structure of WC, and isn't the usual hexagonal phase, ε. Barrier films are mostly cubic or amorphous. The full, ordered layer is an idealised ending."], "adsorption_energy_eV": {"r²SCAN+rVV10": -0.43, "rev-vdW-DF2": -0.34, "vdW-DF2": -0.31}, "agreement": "The 3 functionals agree on the sign. They span 0.12 eV, or 28% of r²SCAN+rVV10's value.", "in_r²SCAN+rVV10": {"geometry": {"about": "A bond here is a distance within 0.4 Å of the sum of two covalent radii, or 0.3 Å with H.", "binding": "No atom of it is within bonding distance of the surface. It donates 1 hydrogen bond.", "hydrogen_bonds_ang": [{"adsorbate O–H···N": 2.29}], "height_of_its_lowest_O_over_the_outermost_N_ang": 2.57, "its_most_changed_bonds_free_and_adsorbed_ang": {"C–H": [[1.088, 1.098], [1.095, 1.089], [1.095, 1.098]], "O–H": [[0.96, 0.97]], "C–O": [[1.42, 1.415]]}, "largest_move_in_the_slab_but_for_H_ang": {"N": 0.02}, "shortest_distance_to_its_periodic_images_ang": 8.32}, "parts_of_the_energy_eV": {"straining_the_slab": 0.05, "straining_the_adsorbate": 0.0, "joining_the_two_in_those_shapes": -0.48}, "rVV10's_term_within_the_whole_eV": -0.18, "bader_charges_e": {"net_on_the_adsorbate's_atoms": -0.03, "at_its_closest_bonds_before_and_after": {"adsorbate H (which had bonds to 1 O)": [0.56, 0.59], "surface N (which had bonds to 1 H and 3 Ta)": [-1.43, -1.45]}}, "dipole_of_the_free_adsorbate_debye": 1.6, "work_function_clean_and_covered_eV": [2.97, 3.37], "d_band_centre_of_the_clean_site_from_the_fermi_level_eV": {"Ta": 2.13}, "vibrations": {"about": "Harmonic and unscaled. The slab is fixed. Modes against the surface are rough, and those under 100 cm⁻¹ aren't listed.", "free_per_cm": [3829, 3113, 3035, 2982, 1507, 1494, 1472, 1373, 1172, 1082, 1041, 301], "adsorbed_per_cm": [3645, 3101, 2996, 2951, 1503, 1484, 1467, 1399, 1176, 1098, 1054, 594, 165, 150, 107], "change_of_zero_point_energy_on_adsorption_eV": 0.04}, "structure": {"about": "In Å, from the slab's nearest atom, with z along the outward normal.", "cell_ang": [[10.15, 0.0, 0.0], [-5.075, 8.79, 0.0], [0.0, 0.0, 28.0]], "adsorbate": ["C -1.16 -1.26 2.13", "O -1.82 -0.14 1.57", "H -0.10 -1.31 1.84", "H -1.22 -1.17 3.21", "H -1.64 -2.21 1.83", "H -1.78 -0.22 0.61"], "nearest_atoms_of_the_slab": ["H 0.00 0.00 0.00", "H -2.86 -1.66 0.00", "H -2.75 1.46 0.01", "N -0.15 -0.09 -1.00", "N -2.72 -1.57 -1.00", "N -2.71 1.38 -1.00", "H -0.15 -3.05 0.01", "H 2.39 -1.55 0.01", "H -2.71 -4.50 0.01", "Ta -1.01 -1.56 -2.22", "N -0.16 -3.03 -1.00", "Ta -1.02 1.36 -2.23", "Ta -3.54 -0.10 -2.23", "H -5.23 -0.09 0.01", "H -0.17 2.83 0.01", "N 2.38 -1.56 -1.01", "N -2.71 -4.50 -1.01", "N -0.17 2.83 -1.00", "N -5.24 -0.10 -1.00"]}}, "as_the_other_functionals_relaxed_it": {"rev-vdW-DF2": {"lattice_longer_by_percent": 0.3, "distance_from_its_H_to_Ta_ang": 3.26}, "vdW-DF2": {"lattice_longer_by_percent": 2.7, "binding": "No atom of it is within bonding distance of the surface, and it has no ordinary hydrogen bond.", "distance_from_its_H_to_H_ang": 1.99}}, "orbital_levels_from_the_vacuum_eV": {"about": "An empty level within 1.2 eV of the vacuum is left out.", "r²SCAN+rVV10": {"free_adsorbate": {"highest_filled": -6.6}}}, "runs_below": "They are those on the slab with its adsorbate, and any that ran out of memory. The references' had like inputs, and are left out with their warnings. The first steps were stopped after six on purpose, which the DFT code can call a failure.", "run_times": ["relaxations with a learned potential, and not DFT (114 atoms): 23 s on one shared H100.", "search for poses with the learned potential PET-MAD-S 1.6.0 and D3 (114 atoms): 1,840 s on 16 vCPUs (AMD EPYC).", "r²SCAN+rVV10 first steps from several poses in the DFT code, 3 runs (114 atoms): 782 to 1,386 s each on 8 vCPUs (AMD EPYC).", "r²SCAN+rVV10 relaxation, 3 runs (114 atoms): 152 to 1,011 s each on 8 vCPUs (AMD EPYC).", "r²SCAN+rVV10 forces at displaced structures, for vibrations, in the DFT code (114 atoms): 4,310 s on 8 vCPUs (AMD EPYC).", "run in the DFT code that needed more memory, 2 runs: 978 to 1,082 s each on 8 vCPUs (AMD EPYC).", "r²SCAN+rVV10 single point (114 atoms): 532 s on 16 vCPUs (AMD EPYC).", "r²SCAN+rVV10 single point, 2 runs (114 atoms): 906 to 982 s each on 8 vCPUs (AMD EPYC).", "rev-vdW-DF2 relaxation (114 atoms): 370 s on 8 vCPUs (AMD EPYC).", "rev-vdW-DF2 single point (114 atoms): 218 s on 8 vCPUs (AMD EPYC).", "vdW-DF2 relaxation (114 atoms): 490 s on 8 vCPUs (AMD EPYC).", "vdW-DF2 single point (114 atoms): 233 s on 8 vCPUs (AMD EPYC)."]}